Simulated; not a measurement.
{"formula": "C4H3N2O3PZn", "space_group": "P2_1/c", "property": "refractive index and optical absorption", "method": {"name": "r²SCAN+rVV10 by independent particles, moved to HSE06's gap, without excitons, local fields, phonons or spin–orbit coupling", "program": "dft", "known_error": "In our tests on 54 crystals with direct gaps over 1.2 eV, it missed the refractive index measured below the gap by 3% on average, while Abbe numbers were about a quarter too high, and absorption near the edge was often only half the measured."}, "notes": ["Local fields, which are strong in a molecule or a molecular ion, would lower the index most along its bonds, and can halve the birefringence, though they hardly changed a carbonate's.", "Coordinates of k are in the reciprocal axes of the conventional cell.", "The remaining notes are on the crystal's structure and ground state.", "The gap in r²SCAN+rVV10 is typically 20 to 30% too narrow, by our tests."], "caution": "The crystal's structure or ground state is in some doubt; see the notes after the results.", "structure": {"cell": {"a": 7.475, "b": 7.71, "c": 11.61, "beta": 118.67}, "sites": [["Zn", "4e", 0.0365, 0.2264, 0.399], ["C", "4e", 0.3134, 0.7251, 0.375], ["C", "4e", 0.3756, 0.0985, 0.1541], ["C", "4e", 0.4258, 0.5948, 0.2436], ["C", "4e", 0.4872, 0.2238, 0.0219], ["P", "4e", 0.0991, 0.6831, 0.8881], ["O", "4e", 0.0755, 0.1865, 0.7519], ["O", "4e", 0.0707, 0.6999, 0.4836], ["O", "4e", 0.1683, 0.5017, 0.9436], ["N", "4e", 0.2731, 0.664, 0.2572], ["N", "4e", 0.3325, 0.1667, 0.0379], ["H", "4e", 0.2476, 0.0529, 0.165], ["H", "4e", 0.3859, 0.5404, 0.148], ["H", "4e", 0.4486, 0.2253, 0.4258]], "relaxed_in": "r²SCAN+rVV10", "starting_structure": "a measured one from the Crystallography Open Database"}, "values": {"refractive_index_at_long_wavelengths": 1.77, "electronic_permittivity": 3.13, "refractive_index_at_589_nm": 1.81, "refractive_index_at_589_nm_by_polarisation": {"along b": 1.66, "at 49° from c": 1.85, "at 20° from a": 1.9}, "birefringence_at_long_wavelengths": 0.212, "birefringence_at_589_nm": 0.238, "abbe_number": 29, "onset_of_direct_absorption_at_1_per_μm_eV": 4.21, "onset_above_band_gap_eV": 0.03, "onset_of_direct_absorption_at_10_per_μm_eV": 4.83, "direct_absorption_at_589_nm_per_μm": 0, "efficiency_of_an_ideal_solar_cell_0.5_μm_thick_by_direct_absorption_percent": 0.0}, "ground_state": {"method": "r²SCAN+rVV10", "program": "dft", "energy_above_hull_meV_per_atom": 222, "magnetic_order": "none"}, "notes_on_the_results": {"notes": ["Every transition is moved up by 1.31 eV, which makes the least direct gap 4.18 eV, as in HSE06. That is also its band gap.", "The transition across r²SCAN+rVV10's least direct gap, at a point near k = (0.09, 0.11, −0.22), is weak: its Kane energy 2|p|²/m is 0.04 eV, as a mean over polarisations. That is summed over the 2 transitions within about 0.03 eV of the lowest. The first transition at that point whose mean Kane energy is 1 eV or more lies 2.98 eV higher.", "Some polarisation reaches 1 per μm at 4.19 eV, and at 4.47 eV all of them do, a spread of 0.28 eV. The first polarisation lies along b and the last at 41° from a, 90° apart.", "Up to 11 eV, the mean ε₂, smoothed by 0.1 eV, has peaks of 2.7 at 5.3 eV, 2.6 at 6.3 eV, 2.8 at 7.4 eV and 2.4 at 8.4 eV.", "The onsets share the error of HSE06's gap. In our tests on crystals other than halides to which it gave 4 to 6 eV, HSE06 missed 14 measured band gaps by 0.4 eV on average, nearly always too narrow, and 28 edges of absorption by as much, either way.", "The remaining notes are on the crystal's structure and ground state.", "Its volume ends 5% smaller than in the measured structure from which it began."]}, "run_times": {"this_property": ["HSE06 single point with band energies (56 atoms, 18 k-points, bands at 9 k-points): 36 s on 32 vCPUs (AMD EPYC).", "r²SCAN+rVV10 single point with independent-particle optics (56 atoms, 36 k-points, 267 bands, k·p interpolation between the k-points): 57 s on 16 vCPUs (AMD EPYC).", "r²SCAN+rVV10 single point with independent-particle optics (56 atoms, 36 k-points, 1 k-point for the optics, 80 empty bands): 33 s on 16 vCPUs (AMD EPYC).", "Together these used 43 vCPU-minutes."]}}